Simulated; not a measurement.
{"formula": "LaInO3", "space_group": "Pnma", "property": "Seebeck coefficient against doping and temperature", "of": {"carriers": "holes"}, "method": {"name": "Boltzmann equation at a constant relaxation time, on r²SCAN's bands with spin–orbit coupling", "program": "The DFT code and BoltzTraP2 26.3.1", "known_error": "In our only tests with gaps over 1 eV in r²SCAN, on three oxides and TiCoSb, whose gaps reach 2.2 eV, it fell short of all 14 measured coefficients, typically by a third. Our checks add no k-points between the lines that a note describes, so a value can occasionally be off by several times what they show, above all where many bands cross near an edge, as in a supercell."}, "notes": ["Each mass is that of one parabolic band with as many holes and the same conductivity or Seebeck coefficient.", "The values without an axis are for grains of all orientations side by side.", "While one sign of carrier conducts, the coefficient depends on how the relaxation time changes with energy, and not on its length. The second set of values has scattering in proportion to the density of states, which in doped crystals missed measurements by more, nearly always falling short, and sometimes had the wrong sign.", "Doping only moves the Fermi level in the static crystal's bands, which is crude at 10²¹ per cm³. Phonon drag and polarons are left out, and whether the crystal can be so doped or so heated isn't calculated.", "The remaining notes are on the crystal's structure and ground state.", "The gap in r²SCAN is typically 20 to 30% too narrow, by our tests."], "caution": "Some of these results are doubtful; see the notes after them.", "values": {"net_doping_per_cm3": [1e+18, 1e+19, 1e+20, 1e+21], "seebeck_coefficient_microvolt_per_K": {"300 K": [579, 383, 209, 126], "600 K": [758, 560, 367, 199], "900 K": [829, 631, 434, 244]}, "seebeck_coefficient_with_scattering_by_density_of_states_microvolt_per_K": {"300 K": [496, 299, 115, -24], "600 K": [629, 431, 236, 61], "900 K": [711, 512, 315, 127]}, "seebeck_coefficient_by_axis_microvolt_per_K": {"a": {"300 K": [569, 372, 195, 100], "600 K": [731, 533, 340, 173], "900 K": [805, 607, 410, 221]}, "b": {"300 K": [637, 444, 288, 212], "600 K": [846, 648, 452, 264], "900 K": [884, 686, 488, 291]}, "c": {"300 K": [585, 390, 215, 126], "600 K": [759, 561, 368, 197], "900 K": [827, 628, 431, 240]}}, "conductivity_over_relaxation_time_1e18_per_ohm_m_s": {"300 K": [0.021, 0.2, 1.9, 12], "600 K": [0.01, 0.1, 1.0, 8.3], "900 K": [0.0067, 0.066, 0.66, 6.0]}, "conductivity_over_relaxation_time_by_axis_1e18_per_ohm_m_s": {"a": {"300 K": [0.038, 0.38, 3.4, 18], "600 K": [0.016, 0.16, 1.6, 12], "900 K": [0.0093, 0.092, 0.91, 7.9]}, "b": {"300 K": [0.0046, 0.046, 0.45, 5.2], "600 K": [0.0049, 0.049, 0.49, 5.0], "900 K": [0.0043, 0.043, 0.43, 4.3]}, "c": {"300 K": [0.019, 0.19, 1.8, 12], "600 K": [0.01, 0.1, 0.97, 8.0], "900 K": [0.0064, 0.063, 0.63, 5.7]}}, "fermi_level_below_the_valence_band_top_eV": {"300 K": [-0.11, -0.04, 0.02, 0.12], "600 K": [-0.31, -0.19, -0.07, 0.06], "900 K": [-0.55, -0.37, -0.19, -0.01]}, "conductivity_mass_in_electron_masses": {"300 K": [1.4, 1.4, 1.5, 2.4], "600 K": [2.7, 2.7, 2.8, 3.4], "900 K": [4.2, 4.2, 4.3, 4.7]}, "seebeck_mass_in_electron_masses": {"300 K": [1.9, 2.0, 2.2, 4.8], "600 K": [3.9, 3.9, 4.0, 4.8], "900 K": [4.5, 4.5, 4.5, 4.6]}, "highest_power_factor_over_relaxation_time_1e10_W_per_m_K2_s": {"300 K": 19, "600 K": 33, "900 K": 35}, "doping_at_that_power_factor_per_cm3": {"300 K": 1e+21, "600 K": 1e+21, "900 K": 1e+21}, "seebeck_coefficient_at_that_power_factor_microvolt_per_K": {"300 K": 126, "600 K": 199, "900 K": 244}, "gap_of_these_bands_eV": 3.5}, "structure": {"cell": {"a": 5.949, "b": 8.252, "c": 5.734}, "sites": [["La", "4c", 0.0533, 0.25, 0.4845], ["In", "4a", 0, 0, 0], ["O", "4c", 0.4552, 0.25, 0.6129], ["O", "8d", 0.1984, 0.5598, 0.6961]], "relaxed_in": "r²SCAN", "starting_structure": "a measured one from the Crystallography Open Database"}, "ground_state": {"method": "r²SCAN", "program": "dft", "energy_above_hull_meV_per_atom": 0, "magnetic_order": "none"}, "notes_on_the_results": {"notes": ["The bands have a gap of 3.50 eV, against a gap of 3.50 eV without spin–orbit coupling. r²SCAN puts empty f bands too low and filled ones too high, so these results would be unreliable if the narrow f bands of La lay near a band edge, which this calculation doesn't tell.", "Within 0.3 eV of their top, the valence bands have maxima at Γ (one valley), at the zone-boundary point k = (0, 0.5, 0) (one valley, 0.08 eV lower), at the zone-boundary point k = (0.5, 0, 0.5) (one valley, shared by 2 bands, 0.12 eV lower), at the zone-boundary point k = (0.5, 0, 0.5) (one valley, shared by 2 bands, 0.14 eV lower) and further off at other points. Here k is in the reciprocal axes of the conventional cell. Valleys with a barrier of under 15 meV between them count as one. Where two bands cross, the interpolation can make the crossing look like a valley.", "The sums count the calculated bands' states within 1.2 eV of the band edges, with BoltzTraP2's limit on the Fermi function's argument (fd._FD_XMAX) set to 60. For the second set, our script finds the mean squared velocity at each energy in bins of 0.005 meV, on up to eight randomly shifted k-meshes.", "BoltzTraP2 interpolated the bands from 344 k-points that symmetry leaves distinct, and misses further points near the edges by about 1 meV. The crystal's lattice planes lie up to 8.3 Å apart, so each k-point near a band edge was put on a line of 12 across the zone, at right angles to those planes. As a check, the sums were repeated with lines of half as many, and with a Fourier series that is smoother from one line to the next, each time with other random shifts. That changes the given tables of Seebeck coefficients and conductivities by 4% or less, with a coefficient's size taken as at least 86 μV/K and at most 500.", "The highest power factor is sought among the dopings of 10¹⁷ to 10²¹ per cm³ that give the coefficient the carriers' own sign, and leave the Fermi level within 0.5 eV of the gap. At 300, 600 and 900 K it is still rising at one of those limits.", "The remaining notes are on the crystal's structure and ground state.", "Only estimates put some other structures of this formula higher, so one may still be lower. They rest partly on a stored DFT result in the DFT code's r²SCAN, and partly on structures that a learned potential relaxed, and DFT didn't."]}, "run_times": {"this_property": ["r²SCAN+SOC single point with band energies, 5 runs (20 atoms, 36 k-points): from 92 s (bands at 67 k-points) to 10 min (bands at 121 k-points) on 16 vCPUs, summing to 23 min.", "BoltzTraP2, band interpolation and Boltzmann transport, 3 runs (20 atoms, 19 bands): from 17 s (227 irreducible k-points) to 28 s (344 irreducible k-points) on 4 vCPUs (AMD EPYC), summing to 65 s.", "BoltzTraP2, band interpolation and search for valleys (20 atoms, 19 bands, 108 irreducible k-points): 2 s on 4 vCPUs (Intel Xeon).", "Together these used 6.2 vCPU-hours."]}}